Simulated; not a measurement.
{"formula": "Ru2HfAl", "space_group": "Fm-3m", "property": "optical response and colour of a metal", "method": {"name": "r²SCAN", "program": "dft", "known_error": "In our tests on 21 metals, its reflectance near 633 nm missed the measured one by 4 percentage points in the median, but by 19 to 28 in copper, TiN and AuAl₂, and in an earlier test by 38 in VN."}, "notes": ["The spectrum is that of independent particles, without local fields or spin–orbit coupling. The free electrons' damping isn't calculated, but taken as 0.1 eV. The transitions between bands are smeared by 0.1 eV, and their lifetimes, which would smooth peaks and dips, are left out.", "A reflectance is a flat surface's at normal incidence, and the colour is that of its mirror reflection in daylight. They and ε are means over polarisations. The film is free-standing and has that mean ε, and the sunlight is AM1.5G. The sphere is far smaller than the wavelength, and a value for a range is a mean over photon energy. The dip is the lowest clear local minimum from 390 to 750 nm, and its place is only rough.", "The lowest plasmon is taken as the first energy at which ε₁ rises through zero with an ε₂ under 2, or under 5 if that zero is sharp. The strongest peak of energy loss can lie far higher. Over 8 eV ε₁ often grazes zero, so the plasmon can be many eV wide, and another zero could have counted. Its energy hasn't been tested against measurement."], "values": {"unscreened_plasma_energy_of_free_electrons_eV": 4.74, "lowest_plasmon_eV": 19.02, "interband_onset_eV": null, "reflectance_percent": {"450 nm": 33, "550 nm": 51, "633 nm": 45, "650 nm": 44}, "permittivity_at_633_nm": {"ε1": 14, "ε2": 16}, "dip_in_reflectance": {"wavelength_nm": 440, "reflectance_percent": 32}, "interband_ε2": {"0.5 eV": 66, "0.75 eV": 11, "1 eV": 18, "1.25 eV": 9.2, "1.5 eV": 6.2, "2 eV": 17, "3 eV": 8.2, "5 eV": 15}, "colour_CIELAB": {"L*": 75, "a*": -10, "b*": 14, "C*": 17}, "sunlight_absorbed_by_an_opaque_piece_percent": 49, "daylight_through_a_10_nm_film_percent": 23, "absorption_of_a_small_sphere_in_water_um2_per_um3": {"400 to 700 nm": 12, "700 to 1350 nm": 9.1}, "mean_interband_ε2_from_800_to_2500_nm": 16}, "structure": {"cell": {"a": 6.23}, "sites": [["Ru", "8c", 0.25, 0.25, 0.25], ["Hf", "4a", 0, 0, 0], ["Al", "4b", 0.5, 0.5, 0.5]], "relaxed_in": "r²SCAN", "starting_structure": "a calculated one from the Materials Project"}, "ground_state": {"method": "r²SCAN", "program": "dft", "energy_above_hull_meV_per_atom": 13, "magnetic_order": "none"}, "notes_on_the_results": {"notes": ["The mean ε₁ first rises through zero at 1.44 eV, but with an ε₂ of 7.4 that is too damped to count as a plasmon. The lowest zero that is sharp, or has little loss, is the plasmon at 19.02 eV.", "Up to 8 eV, the mean ε₂ of the transitions between bands has local peaks of 21 at 2.2 eV and 28 at 4.0 eV. It is already over 1 at 0.3 eV, the lowest energy that is looked at, so no onset is given. A clear window, in which it stays under 1 just above the plasmon, is looked for only where the plasmon lies under 5 eV.", "Between 0.5 and 5 eV, a small sphere of it in water absorbs with its most prominent peak at 2.65 eV, where its cross-section for each volume is 22 μm² per μm³ and ε is 1.7 + 10i. By 5 eV that cross-section has risen further, to 35. The sphere's plasmon needs ε₁ near −3.5 and a small ε₂."]}, "run_times": {"this_property": ["r²SCAN single point with independent-particle optics (4 atoms, 1,024 k-points, 66 bands, k·p interpolation between the k-points): 25 s on 4 vCPUs (AMD EPYC)."]}}